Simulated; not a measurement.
{"formula": "PrRhGe3", "space_group": "I4mm", "property": "phonon-limited electrical resistivity", "method": {"name": "Harmonic phonons and their coupling to the electrons by linear response in r²SCAN, without spin–orbit coupling, and then the Boltzmann equation, whose result our own script scales to the converged plasma energy", "program": "our DFT code", "known_error": "In our tests it gave 0.35 to 1.6 times the measured resistivities of 37 compounds, and typically 0.85 times, but no crystal in those tests has 4f moments."}, "notes": ["The mesh of phonons stands for a supercell 12 Å wide. The electrons' smearing of 0.4 eV, with which the phonons were calculated, can hide a weak charge-density wave. For the sums over the Fermi surface, the phonons and their coupling were interpolated onto a much denser mesh.", "The resistivity that is given without an axis is the inverse of the conductivity's mean over directions, the mean free path is a mean too, and the plasma energy a root mean square.", "The 4f moments of Pr, which would scatter the carriers too, are left out.", "In our tests on 20 superconductors, λ in r²SCAN was typically 1.5 times the value inferred from experiment.", "The remaining notes are on the crystal's structure and ground state.", "Pr is calculated as trivalent, with its 4f electrons held in the core, so their moment and levels are left out. Its PAW file is pslibrary's, regenerated with an added f projector that was set by agreement with VASP."], "caution": "Some of these results are doubtful; see the notes after them.", "values": {"resistivity_300K_microohm_cm": 27, "resistivity_by_axis_300K_microohm_cm": {"a": 26, "c": 28}, "resistivity_rise_300K_percent_per_K": 0.36, "resistivity_77K_microohm_cm": 4.6, "resistivity_of_8nm_wire_along_best_of_three_axes_300K_microohm_cm": 48, "current_weighted_mean_free_path_300K_nm": 7.7, "drude_lifetime_300K_fs": 11, "electronic_thermal_conductivity_by_wiedemann_franz_300K_W_per_m_K": 27, "plasma_energy_eV": 4.1, "plasma_energy_by_axis_eV": {"a": 4.2, "c": 4.0}, "root_mean_square_fermi_speed_1e6_m_per_s": 0.64, "states_of_both_spins_at_fermi_level_per_eV_per_atom": 0.32, "electron_phonon_coupling_lambda": 0.43, "transport_electron_phonon_coupling": 0.42, "phonon_energy_below_which_half_of_the_transport_coupling_lies_meV": 13, "phonon_energy_below_which_half_of_the_resistivity_at_77K_lies_meV": 12}, "structure": {"cell": {"a": 4.418, "c": 10.046}, "sites": [["Pr", "2a", 0, 0, 0], ["Rh", "2a", 0, 0, 0.3404], ["Ge", "2a", 0, 0, 0.579], ["Ge", "4b", 0, 0.5, 0.2377]], "relaxed_in": "r²SCAN", "starting_structure": "a calculated one from the Materials Project"}, "ground_state": {"method": "r²SCAN", "program": "our DFT code", "energy_above_hull_meV_per_atom": 0, "magnetic_order_without_4f_moments": "none"}, "notes_on_the_results": {"notes": ["The density of states is averaged over much less than 0.1 eV, and a mean over that range differs from it.", "In μΩ cm, the resistivity is 1207 times the transport coupling, λ_tr, over the square of the plasma energy in eV, times 0.97 for how fully 300 K excites the phonons, and times 0.94 for the rest: the current favours the states that scatter least, and the bands change within kT of the Fermi level. The rise with temperature and the value at 77 K are by Ziman's formula, which at 77 K lay 10 to 80% above the full Boltzmann equation in our tests.", "The wire is a square one along c, the best of three directions at right angles, whose walls scatter every electron diffusely. Wires in other directions may differ: in our two tests on cubic metals, they gave up to 7% more in NiAl, and about twice as much in ReO₃.", "The mean free path isn't scaled to the converged plasma energy, and its convergence with the mesh for the Fermi surface wasn't checked. With an eighth of the points on the mesh for the Fermi surface, the resistivity comes out within 1%, and the wire's differs by under 1%. The full mesh's density of states is within 3% of the converged one. The phonons' own mesh wasn't refined. At q = (0.5, 0, 0.5) in the reciprocal axes of the cell that is given, where a distortion would double the primitive cell, the phonons are merely interpolated, so an instability there could be missed."]}, "run_times": {"this_property": ["Our DFT code, r²SCAN single point, 2 runs (5 atoms): 4 s (5×5×5 k-mesh) and 9 s (864 k-points) on 4 vCPUs (AMD EPYC).", "Our DFT code, r²SCAN relaxation (5 atoms, 400 k-points, 2 steps): 7 s on 4 vCPUs (AMD EPYC).", "Our DFT code, r²SCAN DFPT electron–phonon coupling with its ground state, Boltzmann resistivity and Eliashberg equations (5 atoms, 432 k-points, 16-point q-mesh, 8,192-point fine k- and q-mesh): 75 min on 16 vCPUs (Intel Xeon).", "Together these used 20 vCPU-hours."]}}